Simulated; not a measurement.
{"formula": "KZnPuTe3", "space_group": "Cmcm", "property": "magnetic ground state among collinear orders", "method": {"name": "r²SCAN+rVV10", "program": "dft", "known_error": "On compounds of Ce, Yb and the actinides in our tests, it told rightly whether a magnet has a net moment or is an antiferromagnet in 29 of 41, and gave moments to 30 of 43 that have no magnetic order."}, "notes": ["The moments are spins alone, and a site's is that within a sphere whose radius is about 0.4 of its atom's shortest bond.", "A label such as Te1 counts that element's sites, in the structure's order.", "The values with spin–orbit coupling rest on a further run, with no atom moved and the spins started along c. All the others leave it out. A small change in an actinide's spin doesn't show that the coupling matters little.", "A partly filled 5f shell has several states in r²SCAN, and a calculation can end in one that is up to 0.1 eV per atom above the lowest, with another gap and another ranking of the magnetic orders.", "The moments on plutonium are the spins alone, without the orbital moment, which opposes the spin and is usually as large or larger. The real moments on plutonium, and their order, may be quite different, or they may vanish. With five 5f electrons plutonium's real moment is about 1 μB at most, and with six it is zero, so a larger spin here doesn't mean a larger real moment."], "caution": "Some of these results are doubtful; see the notes after them.", "structure": {"cell": {"a": 4.415, "b": 15.339, "c": 11.829}, "sites": [["K", "4c", 0, 0.2504, 0.25], ["Zn", "4c", 0, 0.5381, 0.25], ["Pu", "4a", 0, 0, 0], ["Te", "4c", 0, 0.9302, 0.25], ["Te", "8f", 0, 0.3649, 0.5663]], "relaxed_in": "r²SCAN+rVV10", "starting_structure": "a calculated one from the Alexandria database"}, "values": {"magnetic_order": "ferromagnetic", "kind_of_order_is_decided_in_this_method": false, "net_moment_μB_per_formula_unit": 5.0, "magnetisation_T": 0.29, "site_moments_μB": {"Pu": 4.97, "Te1": -0.04, "Te2": -0.05}, "with_spin_orbit": {"sizes_of_spin_moments_μB": {"Pu": 4.8}, "net_spin_moment_μB_per_formula_unit": 4.87}, "without_it_on_the_same_k_points": {"sizes_of_spin_moments_μB": {"Pu": 4.97}, "net_spin_moment_μB_per_formula_unit": 5.0}, "list_of_orders": [{"order": "spins opposed in none of the Pu–Pu pairs at 4.42 Å, none at 5.91 Å and all at 7.98 Å", "energy_meV_per_magnetic_atom": -0.2}, {"order": "parallel spins", "energy_meV_per_magnetic_atom": 0}, {"order": "spins opposed in none of the Pu–Pu pairs at 4.42 Å, half at 5.91 Å and all at 7.98 Å", "energy_meV_per_magnetic_atom": 3.1}, {"order": "spins opposed in none of the Pu–Pu pairs at 4.42 Å, half at 5.91 Å and none at 7.98 Å", "energy_meV_per_magnetic_atom": 3.5}, {"order": "spins opposed in all of the Pu–Pu pairs at 4.42 Å, all at 5.91 Å and half at 7.98 Å", "energy_meV_per_magnetic_atom": 14.6}]}, "ground_state": {"method": "r²SCAN+rVV10", "program": "dft", "energy_above_hull_meV_per_atom": 9}, "notes_on_the_results": {"notes": ["By their coarse meshes of k-points, the list's energies can be several meV off.", "The magnetic order is undecided, since the lowest states are too close to rank with confidence. One of them has opposed spins and no net moment, and the values are for another. The pairs that Te bridges at over 140° are Pu–Te–Pu at 5.91 Å (140°).", "This is the lowest state found from nine collinear starts. The list's distances and energies, per Pu, are from rougher runs with fewer k-points, on the structure relaxed from parallel spins. With the full k-points, and relaxed only where that promised a gain, the best other state lies within 0.1 meV per Pu of it. The gap depends on the order: in r²SCAN+rVV10 and on the same k-points, another state, with opposed spins and no net moment, has a gap that is 0.08 eV wider. In the rougher runs, an opposed order at +3.1 meV per Pu has a gap in r²SCAN+rVV10 that is 0.33 eV wider than parallel spins'. The list leaves out further states, from +9.5 up.", "In r²SCAN+rVV10, a gap as narrow as this crystal's is often half the real one, or less."]}}